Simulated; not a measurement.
{"formula": "MnGaAlSe4", "space_group": "I-4", "property": "band gap", "method": {"name": "HSE06, without phonons or spin–orbit coupling", "program": "dft", "known_error": "In our tests on eight chalcogenides of divalent manganese, HSE06 missed the measured gap by 0.3 eV on average, and was about 1 eV too narrow in the one oxide."}, "notes": ["Whether the gap is direct is judged in the zone of the magnetic cell, which is twice as large as the crystal's primitive cell and folds its bands.", "Excitations within a partly filled d shell can absorb light far below this gap.", "The remaining notes are on the crystal's structure and ground state.", "r²SCAN+rVV10 can choose the wrong magnetic order, or give one to a crystal that really has none."], "structure": {"cell": {"a": 5.662, "c": 10.784}, "sites": [["Mn", "2a", 0, 0, 0], ["Ga", "2c", 0, 0.5, 0.25], ["Al", "2b", 0, 0, 0.5], ["Se", "8g", 0.2323, 0.2468, 0.6332]], "relaxed_in": "r²SCAN+rVV10", "starting_structure": "a calculated one from the Open Quantum Materials Database"}, "values": {"band_gap_eV": 3.11, "gap_type": "indirect", "least_direct_gap_eV": 3.14}, "ground_state": {"method": "r²SCAN+rVV10", "program": "dft", "energy_above_hull_meV_per_atom": 1, "band_gap_eV": 2.23, "magnetic_order": "antiferromagnetic"}, "run_times": {"this_property": ["HSE06 single point with band energies (14 atoms, 24 k-points, bands at 4 k-points, spin-polarised): 80 s on 16 vCPUs (AMD EPYC)."]}}